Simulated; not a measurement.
{"formula": "LiPtIO6", "space_group": "P-31c", "property": "relaxed structure and formation energy", "method": {"name": "r²SCAN", "program": "dft", "known_error": "On oxides and halides in our tests, it missed measured formation enthalpies by 0.07 eV per atom and volumes by 1% on average. Its competing phases and elements may have used any of our builds. Put on one zero, their energies agreed within 0.13 meV per atom in nine of ten, but about one magnetic run in fifty ended in another state."}, "notes": ["A learned potential took the relaxation's first steps, and DFT finished it. No distortion of lower symmetry was looked for, except any that an order of spins or orbitals brings, so the crystal may be unstable against one.", "The values with spin–orbit coupling rest on a further run, with no atom moved. All the others leave it out.", "The hull is built from a list of measured and predicted phases of these elements, in the same method. Most of those were relaxed by a learned potential and then loosely by DFT, which in a few left the potential's cell as it was.", "In our tests the cohesive energies of 22 transition metals missed by 0.4 eV per atom on average, and a compound carries its elements' errors in proportion.", "The formation energy is relative to bcc Li, fcc Pt, solid I₂ and O₂ molecules.", "Our list of phases has no other structure of this formula, so none was compared.", "In our tests on compounds of Rh, Ir, Pd, Pt or Au with oxygen or a halogen, the gap in r²SCAN was typically 30 to 50% narrower than HSE06's, which may itself be too wide."], "structure": {"cell": {"a": 5.131, "c": 9.262}, "sites": [["Li", "2b", 0, 0, 0], ["Pt", "2c", "1/3", "2/3", 0.25], ["I", "2d", "2/3", "1/3", 0.25], ["O", "12i", 0.0142, 0.3647, 0.6367]], "relaxed_in": "r²SCAN", "before_relaxation": {"source": "a calculated one from the Alexandria database", "space_group": "P-31c", "cell": {"a": 5.203, "c": 9.506}, "sites": [["Li", "2b", 0, 0, 0], ["Pt", "2c", "1/3", "2/3", 0.25], ["I", "2d", "2/3", "1/3", 0.25], ["O", "12i", 0.0127, 0.3652, 0.6375]]}}, "values": {"formation_energy_eV_per_atom": -0.748, "energy_above_hull_meV_per_atom": 19, "cohesive_energy_eV_per_atom": 3.59, "band_gap_eV": 2.5, "gap_is_direct": false, "least_direct_gap_eV": 2.52, "density_g_per_cm3": 6.68, "volume_Å3_per_atom": 11.73, "magnetic_order": "none", "formation_energy_with_spin_orbit_eV_per_atom": -0.749, "band_gap_with_spin_orbit_eV": 2.47, "least_direct_gap_with_spin_orbit_eV": 2.48, "dimensions_of_bonding": 3, "is_polar": false, "nearest_neighbours_Å": {"I–O": 1.91, "Pt–O": 2.01, "Li–O": 2.23}, "neighbours": {"Li": "6 O at 2.23 Å [LiO₆ octahedron]", "Pt": "6 O at 2.01 Å [PtO₆ octahedron, angles 79 to 95°]", "I": "6 O at 1.91 Å [IO₆ octahedron, angles 84 to 93°]", "O": "1 I at 1.91 Å, 1 Pt at 2.01 Å and 1 Li at 2.23 Å"}, "shortest_distances_of_other_pairs_Å": {"Li–Pt": 3.76}, "lowest_mixture_of_other_formulas": [{"formula": "LiIO3", "space_group": "P4_2/n", "share_of_atoms": 0.556, "formation_energy_eV_per_atom": -1.0, "structure_is_from": "the Materials Project"}, {"formula": "PtO2", "space_group": "Pnnm", "share_of_atoms": 0.333, "formation_energy_eV_per_atom": -0.625, "structure_is_from": "the Materials Project"}, {"formula": "O2", "space_group": "C2/m", "share_of_atoms": 0.111, "formation_energy_eV_per_atom": -0.028, "structure_is_from": "the Materials Project"}], "energy_above_that_mixture_meV_per_atom": 19}, "notes_on_the_results": {"notes": ["Through its 6 O, Li shares corners with 6 Pt and 6 I. Through its 6 O, Pt shares edges with 3 I, and corners with 6 Li. Through its 6 O, I shares edges with 3 Pt, and corners with 6 Li.", "No moments survive from a start with parallel spins.", "The band gap is indirect, from a point near k = (0.5, −0.25, 0.47) to a point near k = (0.24, 0.24, 0.29). At their nearest, the two edges' k-points lie 0.16 Å⁻¹ apart. The least direct gap lies at a point near k = (0.24, 0.24, 0.36). Here k is in the reciprocal axes of the conventional cell."]}, "run_times": {"relaxation_and_ground_state": ["The learned potential PET-MAD, first guess at the structure, which DFT may not use (18 atoms): 14 s on 4 vCPUs (Intel Xeon).", "r²SCAN single point, 3 runs (18 atoms): from 10 s (48 k-points) to 21 s (256 k-points) on 4 vCPUs (Intel Xeon), summing to 44 s.", "r²SCAN relaxation (18 atoms, 48 k-points, 5 steps): 17 s on 4 vCPUs (Intel Xeon).", "r²SCAN single point with band energies, 3 runs (18 atoms, 48 k-points): from 12 s (bands at 12 k-points) to 18 s (bands at 25 k-points) on 4 vCPUs (Intel Xeon), summing to 43 s.", "r²SCAN+SOC single point with band energies (18 atoms, 48 k-points, bands at 12 k-points): 8 s on 16 vCPUs (Intel Xeon).", "Together these used 10 vCPU-minutes."]}}